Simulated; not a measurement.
{"formula": "ZnGaAlO4", "space_group": "Imma", "property": "point defect", "of": {"defect": "Eu on Zn's site"}, "method": {"name": "HSE06 supercell at one k-point, with the atoms held where r²SCAN left them after a search in PBEsol, and corrected for its size", "program": "VASP 6.6.1, with our DFT code for the band gap and the permittivities, and pydefect 0.10.1 for the correction", "known_error": "Levels of a 4f shell weren't checked against measurement, but in r²SCAN Eu's lay 1.1 and 2.9 eV nearer the valence band, in two crystals, than an empirical model of spectra puts them."}, "notes": ["Charges from +3 to −1 were calculated, in a supercell of 84 atoms whose images lie 10.0 Å apart. There, at one mean-value k-point, away from Γ, VASP relaxed 17 defect structures with PBEsol, and then, with r²SCAN, the best at each charge that the defect held. A relaxation stops, often at its first step in the second functional, once it is predicted to gain under 4 meV more in the first or 8 meV in the second, and that gain is counted. One that runs out of steps may have up to 50 meV left. The size correction (after Kumagai and Oba) uses a static permittivity of 9.4 to 9.7 by axis.", "Each charge's spin was set by Hund's rule.", "The remaining notes are on the crystal's structure and ground state.", "The gap in r²SCAN is typically 20 to 30% too narrow, by our tests."], "caution": "Some of these results are doubtful; see the notes after them.", "structure": {"cell": {"a": 5.76, "b": 5.835, "c": 8.22}, "sites": [["Zn", "4e", 0, 0.25, 0.6266], ["Ga", "4a", 0, 0, 0], ["Al", "4c", 0.25, 0.25, 0.25], ["O", "8h", 0, 0.0309, 0.2414], ["O", "8i", 0.2298, 0.25, 0.0176]], "relaxed_in": "r²SCAN", "starting_structure": "a calculated one from the Alexandria database"}, "values": {"stable_charges": null, "transition_levels": null}, "ground_state": {"method": "r²SCAN", "program": "our DFT code", "energy_above_hull_meV_per_atom": 8, "magnetic_order": "none"}, "notes_on_the_results": {"notes": ["VASP then ran HSE06 on two of the defect's structures and on the perfect cell, with the atoms held. Those are the states that were stable in r²SCAN or might become so, with any other spin that lay lowest in PBEsol but that neither of the two could hold, and the hybrid hasn't tested any other charge. The valence-band top is the perfect cell's highest level, moved by r²SCAN's step from its k-point to the true top, and the gap of 5.1 eV is HSE06's by our DFT code.", "Its levels in HSE06 aren't settled, since not every run finished soundly.", "Counting from the valence-band top, the study from r²SCAN's energies, in the same gap, has (+1/0) at 3.65 eV.", "These further numbers aren't settled. HSE06 has only a state at a charge of +1, and so no level."]}, "run_times": {"this_property": ["Our DFT code, r²SCAN single point (14 atoms, 4×4×4 k-mesh): 5 s on 4 vCPUs (Intel Xeon 6975P-C).", "Our DFT code, HSE06 single point with band energies (14 atoms, 48 k-points, bands at 2 k-points): 25 s on 16 vCPUs (Intel Xeon).", "Our DFT code, r²SCAN single point with band energies (14 atoms, 5×5×5 k-mesh, bands at 4 k-points): 9 s on 4 vCPUs (Intel Xeon 6975P-C).", "Our DFT code, r²SCAN DFPT Γ-point phonons, permittivity and Born charges with their ground state (14 atoms, 4×4×4 k-mesh, further k-points of its own for the field's response): 63 s on 4 vCPUs (Intel Xeon 6975P-C).", "pydefect, finite-size charge corrections, 18 runs: 2 to 3 s each on 4 vCPUs (AMD EPYC), summing to 46 s.", "Its runs, timed or not, include those on the perfect crystal, and the semilocal search for the defect's structures."]}}